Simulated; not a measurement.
{"formula": "CaRu2P2", "space_group": "I4/mmm", "property": "Seebeck coefficient against doping and temperature", "of": {"carriers": "electrons"}, "method": {"name": "Boltzmann equation at a constant relaxation time, on HSE06's bands with spin–orbit coupling, as our own script fitted them to its levels and r²SCAN's", "program": "The DFT code and BoltzTraP2 26.3.1", "known_error": "In our tests on five undoped semimetals at 300 K, it had the wrong sign in two, and missed the measured coefficients by 8 to 79 μV/K, while it gave another, Fe₂VAl, a false gap of about 1 eV. In later tests with the DFT code on ScAs and WSi₂, whose bands overlap by over 1 eV, it had the right signs, and missed their small coefficients by up to 7 μV/K. Our only test on a doped crystal whose bands overlap by over 0.1 eV in r²SCAN was Cu₃SbSe₄, which is really a semiconductor, and there it missed measured coefficients by up to 370 μV/K."}, "notes": ["Each mass is that of one parabolic band with as many electrons and the same conductivity or Seebeck coefficient. Those are of the electrons alone, and count the undoped crystal's own among them.", "The values without an axis are for grains of all orientations side by side.", "While one sign of carrier conducts, the coefficient depends on how the relaxation time changes with energy, and not on its length. The second set of values has scattering in proportion to the density of states, which in doped crystals missed measurements by more, nearly always falling short, and sometimes had the wrong sign. Among undoped semimetals it had the measured sign in CoSi, NbP, NbAs, TaAs and ScAs, but on r²SCAN's bands not in Fe₂VAl.", "Doping only moves the Fermi level in the static crystal's bands, which is crude at 10²¹ per cm³. Phonon drag and polarons are left out, and whether the crystal can be so doped or so heated isn't calculated."], "caution": "Some of these results are doubtful; see the notes after them.", "values": {"net_doping_per_cm3": [1e+18, 1e+19, 1e+20, 1e+21], "seebeck_coefficient_microvolt_per_K": {"300 K": [-1, -1, -1, -1], "600 K": [-2, -2, -2, -2], "900 K": [-2, -2, -2, -2]}, "seebeck_coefficient_with_scattering_by_density_of_states_microvolt_per_K": {"300 K": [-2, -2, -2, -1], "600 K": [-4, -4, -4, -2], "900 K": [-7, -7, -7, -4]}, "seebeck_coefficient_by_axis_microvolt_per_K": {"a": {"300 K": [-1, -1, -1, -1], "600 K": [-2, -2, -2, -2], "900 K": [-3, -3, -3, -3]}, "c": {"300 K": [-1, -1, -1, 0], "600 K": [-1, -1, -1, -1], "900 K": [-2, -2, -2, -1]}}, "conductivity_over_relaxation_time_1e18_per_ohm_m_s": {"300 K": [430, 430, 430, 430], "600 K": [430, 430, 430, 430], "900 K": [430, 430, 430, 430]}, "conductivity_over_relaxation_time_by_axis_1e18_per_ohm_m_s": {"a": {"300 K": [360, 360, 360, 360], "600 K": [360, 360, 360, 360], "900 K": [360, 360, 360, 360]}, "c": {"300 K": [560, 560, 570, 570], "600 K": [560, 560, 560, 570], "900 K": [560, 560, 560, 570]}}, "undoped_seebeck_coefficient_microvolt_per_K": {"300 K": -1, "600 K": -2, "900 K": -2}, "undoped_seebeck_coefficient_with_scattering_by_density_of_states_microvolt_per_K": {"300 K": -2, "600 K": -4, "900 K": -7}, "undoped_seebeck_coefficient_by_axis_microvolt_per_K": {"a": {"300 K": -1, "600 K": -2, "900 K": -3}, "c": {"300 K": -1, "600 K": -1, "900 K": -2}}, "undoped_conductivity_over_relaxation_time_1e18_per_ohm_m_s": {"300 K": 430, "600 K": 430, "900 K": 430}, "undoped_conductivity_over_relaxation_time_by_axis_1e18_per_ohm_m_s": {"a": {"300 K": 360, "600 K": 360, "900 K": 360}, "c": {"300 K": 560, "600 K": 560, "900 K": 560}}, "undoped_carriers_of_each_sign_per_cm3": {"300 K": 4.9e+21, "600 K": 4.9e+21, "900 K": 4.9e+21}, "fermi_level_above_the_conduction_band_bottom_eV": {"300 K": [1.36, 1.36, 1.37, 1.44], "600 K": [1.36, 1.36, 1.37, 1.44], "900 K": [1.36, 1.36, 1.37, 1.44]}, "conductivity_mass_in_electron_masses": {"300 K": [0.71, 0.71, 0.71, 0.74], "600 K": [0.71, 0.71, 0.72, 0.74], "900 K": [0.72, 0.72, 0.72, 0.75]}, "seebeck_mass_in_electron_masses": {"300 K": [0.58, 0.58, 0.58, 0.59], "600 K": [0.58, 0.58, 0.58, 0.58], "900 K": [0.58, 0.58, 0.58, 0.58]}, "highest_power_factor_over_relaxation_time_1e10_W_per_m_K2_s": {"300 K": 0.039, "600 K": 0.14, "900 K": 0.26}, "doping_at_that_power_factor_per_cm3": {"300 K": 4e+19, "600 K": 1e+17, "900 K": 1e+17}, "seebeck_coefficient_at_that_power_factor_microvolt_per_K": {"300 K": -1, "600 K": -2, "900 K": -2}, "overlap_of_these_bands_eV": 2.77}, "structure": {"cell": {"a": 4.046, "c": 9.884}, "sites": [["Ca", "2a", 0, 0, 0], ["Ru", "4d", 0, 0.5, 0.25], ["P", "4e", 0, 0, 0.365]], "relaxed_in": "r²SCAN", "starting_structure": "a calculated one from the Materials Project"}, "ground_state": {"method": "r²SCAN", "program": "dft", "energy_above_hull_meV_per_atom": 0, "magnetic_order": "none"}, "notes_on_the_results": {"notes": ["The bands are r²SCAN's, corrected by a fit to HSE06's own levels at 80 k-points. Near the edges the fit misses a point that is left out of it by about 12 meV, on average.", "The bands have an overlap of 2.77 eV, against an overlap of 2.40 eV in r²SCAN with spin–orbit coupling. A narrow gap or an overlap can change much with the method, and these results with it.", "Within 0.3 eV of their bottom, the conduction bands have minima at the zone-boundary point k = (0.5, 0.5, 0.5) (2 valleys). Here k is in the reciprocal axes of the conventional cell. Valleys with a barrier of under 15 meV between them count as one.", "BoltzTraP2 interpolated the bands from 817 k-points that symmetry leaves distinct, and misses further points in and around the overlap by about 5 meV.", "If the real crystal has a gap, even HSE06 may leave it too narrow or closed, since the structure was relaxed without one, which can move the bonds that set it.", "The undoped crystal's own electrons and holes change the coefficient by 10 μV/K or more up to 10²¹ per cm³ at 300 K, up to 10²¹ at 600 K and up to 10²¹ at 900 K, and the second set's often at heavier doping and lower temperature too. Those values hang on the overlap, and on giving electrons and holes the same relaxation time.", "The undoped values hang on the overlap, and the coefficient above all on the assumption that electrons and holes have the same relaxation time.", "The highest power factor is sought among the dopings of 10¹⁷ to 10²¹ per cm³ that give the coefficient the carriers' own sign, and leave the Fermi level within 0.5 eV of the overlap. At 600 and 900 K it is still rising at one of those limits. At 300, 600 and 900 K its coefficient is under 100 μV/K in size, so the carriers' own conduction of heat would leave a poor thermoelectric."]}, "run_times": {"this_property": ["r²SCAN+SOC single point with band energies, 10 runs (5 atoms, 600 k-points): from 8 s (bands at 60 k-points) to 16 s (bands at 139 k-points) on 16 vCPUs (AMD EPYC), summing to 1.9 min.", "r²SCAN+SOC single point with band energies (5 atoms, 600 k-points, bands at 12 k-points): 18 s on 4 vCPUs (AMD EPYC).", "Gaussian-process model of a hybrid's correction to the bands, 4 runs: 2 s each on 4 vCPUs (AMD EPYC), summing to 8 s.", "HSE06+SOC single point with band energies, 3 runs (5 atoms, 75 k-points, light settings): from 3.2 min (bands at 20 k-points) to 5.1 min (bands at 28 k-points) on 16 vCPUs (AMD EPYC), summing to 12 min.", "BoltzTraP2, band interpolation and Boltzmann transport (5 atoms, 9 bands, 817 irreducible k-points): 51 s on 4 vCPUs (AMD EPYC).", "BoltzTraP2, band interpolation and search for valleys (5 atoms, 9 bands, 817 irreducible k-points): 41 s on 4 vCPUs (AMD EPYC).", "Together these used 3.8 vCPU-hours."]}}